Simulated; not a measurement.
{"formula": "CaAgGa6", "space_group": "P4/mmm", "property": "relaxed structure and formation energy", "method": {"name": "r²SCAN", "program": "dft", "known_error": "On alloys and other crystals with few anions or none in our tests, it missed measured formation enthalpies by 0.05 eV per atom and volumes by 1.5% on average. Its competing phases and elements may have used any of our builds. Put on one zero, their energies agreed within 0.13 meV per atom in nine of ten, but about one magnetic run in fifty ended in another state."}, "notes": ["A learned potential took the relaxation's first steps, and DFT finished it. No distortion of lower symmetry was looked for, except any that an order of spins or orbitals brings, so the crystal may be unstable against one.", "The hull is built from a list of measured and predicted phases of these elements, in the same method. Most of those were relaxed by a learned potential and then loosely by DFT, which in a few left the potential's cell as it was.", "In our tests the cohesive energies of 22 transition metals missed by 0.4 eV per atom on average, and a compound carries its elements' errors in proportion.", "The states at the Fermi level are averaged over about 0.1 eV.", "A label such as Ga1 counts that element's sites, in the structure's order.", "The formation energy is relative to fcc Ca, fcc Ag and α-Ga.", "Our list of phases has no other structure of this formula, so none was compared."], "values": {"formation_energy_eV_per_atom": -0.246, "energy_above_hull_meV_per_atom": 20, "cohesive_energy_eV_per_atom": 2.99, "band_gap_eV": 0.0, "states_at_fermi_level_per_eV_per_atom": 0.26, "unenhanced_sommerfeld_coefficient_mJ_per_K2_per_mol_of_atoms": 0.62, "density_g_per_cm3": 5.98, "volume_Å3_per_atom": 19.67, "magnetic_order": "none", "dimensions_of_bonding": 3, "is_polar": false, "nearest_neighbours_Å": {"Ga–Ga": 2.44, "Ag–Ga": 2.64, "Ca–Ga": 3.37}, "neighbours": {"Ca": "16 Ga (8 at 3.37 and 8 at 3.41 Å)", "Ag": "8 Ga at 2.64 Å [cube]", "Ga1": "5 Ga (1 at 2.44 and 4 at 2.59 Å) and 4 Ca at 3.41 Å", "Ga2": "7 Ga (2 at 2.59, 1 at 2.75 and 4 at 3.18 Å), 2 Ag at 2.64 Å and 2 Ca at 3.37 Å"}, "shortest_distances_of_other_pairs_Å": {"Ca–Ag": 3.89}, "lowest_mixture_of_other_formulas": [{"formula": "CaGa4", "space_group": "I4/mmm", "share_of_atoms": 0.625, "formation_energy_eV_per_atom": -0.422, "structure_is_from": "the Materials Project"}, {"formula": "Ga", "share_of_atoms": 0.208}, {"formula": "Ag3Ga", "space_group": "R3", "share_of_atoms": 0.167, "formation_energy_eV_per_atom": -0.014, "structure_is_by_analogy": true}], "energy_above_that_mixture_meV_per_atom": 20}, "structure": {"cell": {"a": 4.498, "c": 7.778}, "sites": [["Ca", "1a", 0, 0, 0], ["Ag", "1b", 0, 0, 0.5], ["Ga", "2h", 0.5, 0.5, 0.1568], ["Ga", "4i", 0, 0.5, 0.3229]], "relaxed_in": "r²SCAN", "before_relaxation": {"source": "a calculated one from the Alexandria database", "space_group": "P4/mmm", "cell": {"a": 4.553, "c": 7.908}, "sites": [["Ca", "1a", 0, 0, 0], ["Ag", "1b", 0, 0, 0.5], ["Ga", "2h", 0.5, 0.5, 0.1555], ["Ga", "4i", 0, 0.5, 0.3221]]}}, "notes_on_the_results": {"notes": ["The relaxed crystal is itself among the listed phases, one from Alexandria.", "No moments survive from a start with parallel spins."]}, "run_times": {"relaxation_and_ground_state": ["The learned potential PET-MAD, first guess at the structure, which DFT may not use (8 atoms): 13 s on 4 vCPUs (AMD EPYC).", "r²SCAN single point, 4 runs (8 atoms): from 6 s (192 k-points, light settings) to 15 s (576 k-points) on 4 vCPUs (AMD EPYC), summing to 39 s.", "r²SCAN relaxation (8 atoms, 294 k-points, 5 steps): 17 s on 4 vCPUs (AMD EPYC).", "r²SCAN single point with band energies (8 atoms, 294 k-points, bands at 148 k-points): 15 s on 4 vCPUs (AMD EPYC).", "Together these used 5.6 vCPU-minutes."]}}